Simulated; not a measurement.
{"formula": "K2MoO3(SeO3)", "space_group": "P2_1/c", "property": "spin–orbit splittings at the band edges", "method": {"name": "r²SCAN with spin–orbit coupling", "program": "dft", "known_error": "In our tests on 11 semiconductors with no atom heavier than tellurium, r²SCAN's split-off energies were typically 5% under the measured ones (in Carrier and Wei, arXiv:cond-mat/0403409), while its gaps are usually too narrow, and its spin splittings have had only one test against measurement (Sakano et al., arXiv:1205.3005)."}, "notes": ["The bands, and so the gap, were made self-consistent with spin–orbit coupling, with no atom moved.", "The crystal has an inversion, which with time reversal keeps every level twofold, so no band's spins are split.", "Coordinates of k are in the reciprocal axes of the conventional cell.", "The remaining notes are on the crystal's structure and ground state.", "In a wide-gap oxide of Ti, V, Nb, Ta, Mo or W, the gap in r²SCAN is typically 0 to 15% below the measured edge of absorption, by our tests."], "structure": {"cell": {"a": 6.097, "b": 15.323, "c": 7.588, "beta": 112.36}, "sites": [["K", "4e", 0.1088, 0.0553, 0.3135], ["K", "4e", 0.3535, 0.699, 0.1092], ["Mo", "4e", 0.4639, 0.0627, 0.8151], ["Se", "4e", 0.1013, 0.1731, 0.8814], ["O", "4e", 0.0529, 0.2291, 0.281], ["O", "4e", 0.1044, 0.1048, 0.6982], ["O", "4e", 0.2883, 0.5192, 0.4924], ["O", "4e", 0.3716, 0.5226, 0.151], ["O", "4e", 0.4073, 0.1632, 0.9946], ["O", "4e", 0.4118, 0.6369, 0.7933]], "relaxed_in": "r²SCAN", "starting_structure": "a measured one from the Crystallography Open Database"}, "values": {"r²SCAN_gap_without_the_coupling_eV": 3.8, "r²SCAN_gap_with_the_coupling_eV": 3.79, "valence_top_at": "zone-boundary point k = (0.5, 0, 0)", "conduction_bottom_at": "near k = (0.5, 0, −0.42)", "valence_spin_splitting_meV": 0, "valence_spin_splitting_coefficient_α_eV_Å": 0, "conduction_spin_splitting_meV": 0, "conduction_spin_splitting_coefficient_α_eV_Å": 0}, "ground_state": {"method": "r²SCAN", "program": "dft", "energy_above_hull_meV_per_atom": 0, "magnetic_order": "none"}, "notes_on_the_results": {"notes": ["Without the coupling, neither edge is a threefold level that lies clear of the other bands, so no split-off energy is given."]}, "run_times": {"this_property": ["r²SCAN+SOC single point with band energies (40 atoms, 18 k-points, with a search for the band edges over many further k-points): 46 s on 16 vCPUs (AMD EPYC)."]}}